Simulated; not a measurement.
{"formula": "V8Au", "space_group": "I4/mmm", "property": "relaxed structure and formation energy", "method": {"name": "r²SCAN", "program": "our DFT code", "known_error": "On alloys and other crystals with few anions or none in our tests, it missed measured formation enthalpies by 0.05 eV per atom and volumes by 1.5% on average."}, "notes": ["A learned potential took the relaxation's first steps, and DFT finished it. No distortion of lower symmetry was looked for, except any that an order of spins or orbitals brings, so the crystal may be unstable against one.", "The values with spin–orbit coupling rest on a further run, with no atom moved. All the others leave it out. In our tests on six compounds, our DFT code and VASP differed by 0.01 eV per atom on average in the coupling's effect on the formation energy.", "The hull is built from a list of measured and predicted phases of these elements, in the same method. Most of those were relaxed by a learned potential and then loosely by DFT, which in a few left the potential's cell as it was.", "In our tests the cohesive energies of 22 transition metals missed by 0.4 eV per atom on average, and a compound carries its elements' errors in proportion.", "The states at the Fermi level are averaged over about 0.1 eV.", "A label such as V1 counts that element's sites, in the structure's order.", "The formation energy is relative to bcc V and fcc Au.", "Our list of phases has no other structure of this formula, so none was compared."], "structure": {"cell": {"a": 8.929, "c": 3.081}, "sites": [["V", "8h", 0.3256, 0.3256, 0], ["V", "8i", 0.3354, 0, 0], ["Au", "2a", 0, 0, 0]], "relaxed_in": "r²SCAN", "before_relaxation": {"source": "a guess, made by putting other elements into another crystal's structure, and relaxing or resizing it with learned potentials", "space_group": "I4/mmm", "cell": {"a": 8.932, "c": 3.076}, "sites": [["V", "8h", 0.3261, 0.3261, 0], ["V", "8i", 0.3338, 0, 0], ["Au", "2a", 0, 0, 0]]}}, "values": {"formation_energy_eV_per_atom": -0.066, "energy_above_hull_meV_per_atom": 0, "cohesive_energy_eV_per_atom": 4.6, "band_gap_eV": 0.0, "states_at_fermi_level_per_eV_per_atom": 0.93, "unenhanced_sommerfeld_coefficient_mJ_per_K2_per_mol_of_atoms": 2.19, "density_g_per_cm3": 8.17, "volume_Å3_per_atom": 13.65, "magnetic_order": "none", "formation_energy_with_spin_orbit_eV_per_atom": -0.081, "band_gap_with_spin_orbit_eV": 0.0, "states_at_fermi_level_with_spin_orbit_per_eV_per_atom": 0.93, "dimensions_of_bonding": 3, "is_polar": false, "nearest_neighbours_Å": {"V–V": 2.45, "V–Au": 2.69}, "neighbours": {"V1": "12 V at 2.45 to 3.11 Å and 2 Au at 2.69 Å", "V2": "13 V at 2.59 to 3.08 Å and 1 Au at 2.99 Å", "Au": "12 V (8 at 2.69 and 4 at 2.99 Å) and 2 Au at 3.08 Å"}, "lowest_mixture_of_other_formulas": [{"formula": "V7Au", "space_group": "Pm-3", "share_of_atoms": 0.889, "formation_energy_eV_per_atom": -0.071, "structure_is_by_analogy": true}, {"formula": "V", "share_of_atoms": 0.111}], "energy_above_that_mixture_meV_per_atom": -3}, "notes_on_the_results": {"notes": ["The relaxed crystal is itself among the listed phases, one built by analogy with a form of Cu₈Au.", "No lower state came from starting with parallel or opposed spins."]}, "run_times": {"relaxation_and_ground_state": ["The learned potential PET-OMat, first guess at the structure, which DFT may not use (9 atoms): 6 s on 4 vCPUs (AMD EPYC).", "Our DFT code, r²SCAN single point, 10 runs: from 8 s (9 atoms, 320 k-points, light settings) to 3.0 min (9 atoms, 375 k-points, spin-polarised, light settings) on 4 vCPUs (Intel Xeon), summing to 13 min.", "Our DFT code, r²SCAN single point, 2 runs (9 atoms, 375 k-points, spin-polarised, light settings): 55 s to 3.6 min each on 16 vCPUs (Intel Xeon).", "Our DFT code, r²SCAN relaxation (9 atoms, 375 k-points, 5 steps): 43 s on 4 vCPUs (Intel Xeon).", "Our DFT code, r²SCAN single point with band energies (9 atoms, 375 k-points, bands at 229 k-points): 9 s on 16 vCPUs (Intel Xeon).", "Our DFT code, r²SCAN single point with density of states (9 atoms, 192 k-points, 1,536-point k-mesh for the density of states): 17 s on 4 vCPUs (Intel Xeon).", "Our DFT code, r²SCAN+SOC single point with density of states (9 atoms, 192 k-points, 1,536-point k-mesh for the density of states): 2.1 min on 16 vCPUs (Intel Xeon).", "Together these used 2.7 vCPU-hours."]}}